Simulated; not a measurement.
{"formula": "AgTaO3", "space_group": "R-3", "property": "phonon spectrum", "method": {"name": "harmonic phonons by finite displacements in r²SCAN", "program": "The DFT code for the forces and phonopy 4.13 for the interpolation, with our own scripts for the force constants and sums", "known_error": "In our tests of r²SCAN on insulators without moments, the highest optical frequency at Γ, without any longitudinal shift, was typically 1.3% from the measured one (91 crystals) and the entropy at 298 K 1.2% (62), with nine in ten within about 6 and 4%, but one soft polar mode was 30% too low."}, "notes": ["The force constants are from frozen waves at 4 distinct wavevectors, on a superlattice that is at least 10 Å across.", "The LO–TO splitting is from Born charges and ε∞ found by perturbation theory with r²SCAN.", "The optical frequencies at Γ are without the shift of the longitudinal modes.", "The sums over the modes are given whether or not the crystal survives to each temperature, and leave out anharmonicity and thermal expansion.", "An instability between the calculated wavevectors could be missed, as could a weak one to a uniform strain.", "The Debye temperature is that of a Debye spectrum with the same mean frequency, and can lie far from the usual one, which rests on the sound waves.", "Wavevectors q are in the reciprocal axes of the conventional cell.", "The values leave out spin–orbit coupling.", "The remaining notes are on the crystal's structure and ground state.", "r²SCAN puts Cu's and Ag's filled d levels too high, so such a compound's gap is typically 0.8 to 1.5 eV too narrow, and can close."], "caution": "Some of these results are doubtful; see the notes after them.", "values": {"has_imaginary_modes": false, "highest_frequency_cm-1": 785, "optical_frequencies_at_gamma_cm-1": [74, 74, 80, 80, 82, 103, 112, 182, 182, 230, 230, 245, 255, 278, 278, 383, 383, 489, 495, 516, 516, 528, 528, 637, 637, 712, 774], "highest_longitudinal_frequency_at_gamma_cm-1": 784, "frequencies_at_zone_boundary_cm-1": {"q = (0, 0, 3/2)": [14, 14, 60, 60, 74, 87, 87, 94, 94, 117, 183, 183, 234, 234, 249, 258, 287, 287, 369, 369, 488, 517, 517, 543, 543, 606, 629, 629, 710, 785], "q = (0, 1/2, 1)": [43, 46, 60, 60, 68, 82, 83, 101, 116, 148, 182, 192, 216, 223, 223, 237, 287, 336, 374, 453, 462, 487, 508, 520, 557, 640, 642, 663, 733, 756], "q = (1/2, 0, 1/2)": [45, 47, 57, 63, 76, 78, 83, 108, 109, 153, 180, 196, 212, 214, 224, 237, 289, 339, 380, 447, 448, 487, 496, 511, 565, 631, 654, 671, 731, 764]}, "dispersion_cm-1": {"(ζ, 0, 0)": {"ζ = 0": [0, 0, 0, 74, 74, 80, 82, 86, 103, 112, 182, 182, 230, 230, 245, 255, 278, 331, 383, 436, 489, 495, 516, 516, 528, 637, 637, 703, 712, 774], "ζ = 3/4*": [29, 48, 65, 68, 72, 76, 86, 95, 105, 124, 186, 191, 218, 235, 236, 244, 282, 330, 377, 409, 480, 499, 513, 534, 558, 600, 640, 664, 710, 777], "ζ = 3/2": [43, 46, 60, 60, 68, 82, 83, 101, 116, 148, 182, 192, 216, 223, 223, 237, 287, 336, 374, 453, 462, 487, 508, 520, 557, 640, 642, 663, 733, 756]}, "(ζ, ζ, 0)": {"ζ = 0": [0, 0, 0, 74, 74, 80, 82, 86, 103, 112, 182, 182, 230, 230, 245, 255, 278, 331, 383, 436, 489, 495, 516, 516, 528, 637, 637, 703, 712, 774], "ζ = 1/3*": [52, 55, 61, 64, 74, 82, 85, 105, 109, 166, 168, 195, 202, 209, 250, 267, 273, 331, 376, 439, 455, 493, 498, 501, 568, 638, 651, 663, 746, 751], "ζ = 1/2": [43, 46, 60, 60, 68, 82, 83, 101, 116, 148, 182, 192, 216, 223, 223, 237, 287, 336, 374, 453, 462, 487, 508, 520, 557, 640, 642, 663, 733, 756]}, "(0, 0, ζ)": {"ζ = 0": [0, 0, 0, 74, 74, 80, 80, 82, 103, 138, 182, 182, 230, 230, 245, 258, 278, 278, 383, 383, 489, 516, 516, 528, 528, 605, 637, 637, 712, 784], "ζ = 3/4*": [9, 9, 52, 67, 67, 82, 84, 84, 100, 131, 182, 182, 232, 232, 247, 258, 283, 283, 376, 376, 488, 516, 516, 536, 536, 606, 633, 633, 711, 785], "ζ = 3/2": [14, 14, 60, 60, 74, 87, 87, 94, 94, 117, 183, 183, 234, 234, 249, 258, 287, 287, 369, 369, 488, 517, 517, 543, 543, 606, 629, 629, 710, 785]}}, "density_of_states": {"bin_width_cm-1": 40, "percent_of_modes": [2, 17, 11, 3, 7, 9, 6, 2, 3, 4, 2, 4, 9, 3, 2, 4, 5, 2, 3, 3]}, "mean_frequency_cm-1": 316, "mean_frequency_by_element_cm-1": {"Ag": 77, "Ta": 171, "O": 444}, "debye_temperature_of_the_mean_frequency_K": 606, "widest_gap_cm-1": 30, "branch_groups": [{"branches": 18, "range_cm-1": [0, 339], "kinetic_energy_percent": {"O": 36, "Ag": 33, "Ta": 30}}, {"branches": 12, "range_cm-1": [369, 785], "kinetic_energy_percent": {"O": 96}}], "zero_point_energy_meV_per_atom": 58.7, "vibrational_free_energy_meV_per_atom": {"50 K": 58, "100 K": 54, "200 K": 40, "298 K": 17, "600 K": -91, "1000 K": -290}, "vibrational_entropy_J_per_K_mol_atoms": {"50 K": 3.9, "100 K": 9.6, "200 K": 18.9, "298 K": 26.1, "600 K": 41.3, "1000 K": 53.5}, "isochoric_heat_capacity_J_per_K_mol_atoms": {"50 K": 5.9, "100 K": 10.5, "200 K": 16.4, "298 K": 19.7, "600 K": 23.3, "1000 K": 24.3}, "isochoric_specific_heat_at_298_K_J_per_g_K": 0.293, "mean_on_site_force_constant_N_per_m": {"Ag": 44, "Ta": 515, "O": 220}, "rms_displacement_along_one_axis_at_298_K_Å": null, "rms_displacement_along_one_axis_at_0_K_Å": null, "rms_displacement_by_axis_at_298_K_Å": null}, "structure": {"cell": {"a": 5.355, "c": 16.424}, "sites": [["Ag", "6c", 0, 0, 0.1397], ["Ta", "6c", 0, 0, 0.3454], ["O", "18f", 0.0099, 0.3972, 0.9323]], "relaxed_in": "r²SCAN", "starting_structure": "a calculated one from the Open Quantum Materials Database"}, "ground_state": {"method": "r²SCAN", "program": "dft", "energy_above_hull_meV_per_atom": 23, "magnetic_order": "none"}, "notes_on_the_results": {"notes": ["No mode is imaginary at the wavevectors that were calculated. Between them the interpolation dips to 10i cm⁻¹ in a few modes, which is probably its own error.", "The zone's boundary is listed only where a wave doubles the cell. The softest mode there has 65% of its kinetic energy on Ta, 19% on Ag and 16% on O, and moves the atoms mostly perpendicular to c.", "The displacements are unsettled and may be far off, and the sums at 50 to 200 K are less sure than the rest, since they rest on the longest waves, which the interpolation makes too soft.", "The dispersion's lines are in the reciprocal axes of the conventional cell, and run from Γ up to the wave that doubles the primitive cell. A point with * is interpolated, which is least sure for the lowest branches, and can make a real mode imaginary. At ζ = 0 the longitudinal modes have their shift for that direction. Here the interpolation may well make the lowest modes too soft.", "The remaining notes are on the crystal's structure and ground state.", "The crystal lies 23 meV per atom above another structure of this formula, one from the Materials Project in space group R-3c."]}, "run_times": {"this_property": ["r²SCAN single point, 11 runs (10 atoms, 128 k-points): 8 to 31 s each on 4 vCPUs, summing to 3.9 min.", "r²SCAN single point, 37 runs (20 atoms, 64 k-points): 6 to 23 s each on 16 vCPUs, summing to 9.2 min.", "r²SCAN DFPT permittivity and Born charges with their ground state (10 atoms, 100 k-points, further k-points of its own for the field's response): 12 s on 16 vCPUs (Intel Xeon).", "phonopy, phonon spectrum and thermal properties from given force constants (10 atoms): 4 s on 4 vCPUs (Intel Xeon).", "phonopy, phonon density of states from given force constants (10 atoms): 3 s on 4 vCPUs (Intel Xeon).", "phonopy, phonon dispersion from given force constants (10 atoms): 1 s on 4 vCPUs (Intel Xeon).", "Together these used 2.8 vCPU-hours."]}}